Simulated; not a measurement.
{"formula": "Ni2InSbO6", "space_group": "R3", "property": "phonon spectrum", "method": {"name": "harmonic phonons by finite displacements in r²SCAN+U", "program": "The DFT code for the forces and phonopy 4.13 for the interpolation, with our own scripts for the force constants and sums", "known_error": "In our tests of r²SCAN on magnetic insulators, mostly with a U, the highest optical frequency at Γ, without any longitudinal shift, was typically 1% from the measured one and at worst 35% (17 crystals), and the entropy, which lacks the spins' part, up to 22% too low (4)."}, "notes": ["The force constants are from frozen waves at 4 distinct wavevectors, on a superlattice that is at least 10 Å across.", "The LO–TO splitting is from Born charges and ε∞ found by perturbation theory with PBEsol+U, on the crystal as relaxed in PBEsol+U, with a U of 6.2 eV on Ni, so the longitudinal modes and the highest frequency are less sure than the rest.", "The sums over the modes are given whether or not the crystal survives to each temperature, and leave out anharmonicity, thermal expansion and the spins' part.", "The forces are those of its calculated ferrimagnetic order at 0 K.", "An instability between the calculated wavevectors could be missed, as could a weak one to a uniform strain.", "The Debye temperature is that of a Debye spectrum with the same mean frequency, and can lie far from the usual one, which rests on the sound waves.", "The dispersion's lines are in the reciprocal axes of the conventional cell, and run from Γ up to the wave that doubles the primitive cell. A point with * is interpolated, which is least sure for the lowest branches, and can make a real mode imaginary. At ζ = 0 the longitudinal modes have their shift for that direction.", "Wavevectors q are in the reciprocal axes of the conventional cell.", "The values leave out spin–orbit coupling.", "The remaining notes are on the crystal's structure and ground state.", "In our tests on oxides of divalent Mn or Ni, the gap in r²SCAN with a U was mostly too narrow, by up to 1.8 eV.", "r²SCAN+U can choose the wrong magnetic order, or give one to a crystal that really has none."], "values": {"has_imaginary_modes": false, "highest_frequency_cm-1": 693, "optical_frequencies_at_gamma_cm-1": [156, 189, 189, 204, 221, 221, 270, 270, 274, 300, 300, 340, 340, 340, 407, 417, 417, 438, 474, 474, 531, 545, 545, 606, 641, 641, 689], "frequencies_at_zone_boundary_cm-1": {"q = (0, 1/2, 1)": [103, 116, 127, 145, 158, 179, 195, 202, 221, 232, 268, 288, 313, 318, 346, 351, 360, 374, 416, 457, 463, 472, 490, 540, 567, 612, 614, 630, 666, 679], "q = (0, 0, 3/2)": [113, 113, 131, 131, 140, 177, 205, 231, 231, 242, 270, 270, 319, 319, 342, 342, 377, 397, 419, 419, 465, 465, 495, 552, 587, 587, 613, 613, 682, 693], "q = (1/2, 0, 1/2)": [115, 118, 123, 127, 156, 175, 212, 223, 236, 242, 258, 274, 294, 306, 330, 350, 376, 395, 405, 441, 457, 480, 485, 540, 572, 590, 602, 628, 684, 690]}, "dispersion_cm-1": {"(ζ, 0, 0)": {"ζ = 0": [0, 0, 0, 156, 189, 194, 204, 221, 222, 270, 271, 274, 300, 303, 340, 340, 351, 407, 417, 438, 444, 474, 527, 531, 545, 577, 606, 641, 685, 689], "ζ = 3/4*": [95, 100, 136, 152, 161, 169, 197, 210, 226, 255, 267, 277, 308, 319, 332, 355, 368, 383, 419, 444, 455, 474, 502, 532, 573, 593, 610, 627, 678, 688], "ζ = 3/2": [103, 116, 127, 145, 158, 179, 195, 202, 221, 232, 268, 288, 313, 318, 346, 351, 360, 374, 416, 457, 463, 472, 490, 540, 567, 612, 614, 630, 666, 679]}, "(ζ, ζ, 0)": {"ζ = 0": [0, 0, 0, 156, 189, 194, 204, 221, 222, 270, 271, 274, 300, 303, 340, 340, 351, 407, 417, 438, 444, 474, 527, 531, 545, 577, 606, 641, 685, 689], "ζ = 1/3*": [111, 120, 130, 136, 152, 172, 187, 213, 240, 250, 262, 271, 302, 312, 336, 355, 367, 389, 407, 450, 459, 475, 485, 539, 577, 596, 609, 630, 676, 685], "ζ = 1/2": [103, 116, 127, 145, 158, 179, 195, 202, 221, 232, 268, 288, 313, 318, 346, 351, 360, 374, 416, 457, 463, 472, 490, 540, 567, 612, 614, 630, 666, 679]}, "(0, 0, ζ)": {"ζ = 0": [0, 0, 0, 159, 189, 189, 209, 221, 221, 270, 270, 296, 300, 300, 340, 340, 377, 410, 417, 417, 472, 474, 474, 545, 545, 554, 641, 641, 675, 690], "ζ = 3/4*": [66, 66, 108, 159, 167, 167, 202, 223, 228, 271, 272, 276, 302, 316, 333, 351, 377, 403, 416, 420, 468, 471, 484, 553, 559, 563, 629, 634, 678, 692], "ζ = 3/2": [113, 113, 131, 131, 140, 177, 205, 231, 231, 242, 270, 270, 319, 319, 342, 342, 377, 397, 419, 419, 465, 465, 495, 552, 587, 587, 613, 613, 682, 693]}}, "density_of_states": {"bin_width_cm-1": 40, "percent_of_modes": [0, 1, 5, 9, 7, 8, 9, 8, 7, 6, 4, 9, 3, 4, 6, 7, 3, 4]}, "mean_frequency_cm-1": 363, "mean_frequency_by_element_cm-1": {"Ni": 228, "In": 174, "Sb": 238, "O": 460}, "debye_temperature_of_the_mean_frequency_K": 696, "widest_gap_cm-1": 24, "branch_groups": [{"branches": 28, "range_cm-1": [0, 642], "kinetic_energy_percent": {"O": 57, "Ni": 21, "In": 11, "Sb": 11}}, {"branches": 2, "range_cm-1": [666, 693], "kinetic_energy_percent": {"O": 96}}], "zero_point_energy_meV_per_atom": 67.5, "vibrational_free_energy_meV_per_atom": {"50 K": 67, "100 K": 66, "200 K": 59, "298 K": 44, "600 K": -38, "1000 K": -202}, "vibrational_entropy_J_per_K_mol_atoms": {"50 K": 0.8, "100 K": 3.7, "200 K": 11.2, "298 K": 18.0, "600 K": 32.9, "1000 K": 45.1}, "isochoric_heat_capacity_J_per_K_mol_atoms": {"50 K": 2.1, "100 K": 7.0, "200 K": 14.8, "298 K": 19.0, "600 K": 23.1, "1000 K": 24.3}, "isochoric_specific_heat_at_298_K_J_per_g_K": 0.423, "mean_on_site_force_constant_N_per_m": {"Ni": 204, "In": 264, "Sb": 548, "O": 219}, "rms_displacement_along_one_axis_at_298_K_Å": {"Ni": 0.064, "In": 0.062, "Sb": 0.052, "O": 0.071}, "rms_displacement_along_one_axis_at_0_K_Å": {"Ni": 0.038, "In": 0.032, "Sb": 0.028, "O": 0.052}, "rms_displacement_by_axis_at_298_K_Å": {"Ni": {"c": 0.067, "perpendicular to c": 0.063}, "In": {"c": 0.065, "perpendicular to c": 0.06}, "Sb": {"c": 0.054, "perpendicular to c": 0.052}, "O": {"c": 0.074, "perpendicular to c": 0.069}}}, "measured": ["The measured highest Raman-active phonon that isn't an LO mode is 702 cm⁻¹, at room temperature, by Raman spectroscopy, on a single crystal (Prosnikov et al., arXiv:1906.12327, 2019).", "A measured frequency includes anharmonicity, which a harmonic one leaves out, and a mode that the measurement doesn't see can lie higher.", "Measured: highest zone-centre phonon 702 cm⁻¹ (single crystal, 300 K, polarized Raman scattering)."], "structure": {"cell": {"a": 5.228, "c": 14.066}, "sites": [["Ni", "3a", 0, 0, 0], ["Ni", "3a", 0, 0, 0.4946], ["In", "3a", 0, 0, 0.2064], ["Sb", "3a", 0, 0, 0.6972], ["O", "9b", 0.0137, 0.7162, 0.6015], ["O", "9b", 0.0254, 0.3469, 0.7625]], "relaxed_in": "r²SCAN+U (U = 2.4 eV on Ni)", "starting_structure": "a calculated one from the Materials Project"}, "ground_state": {"method": "r²SCAN+U", "program": "dft", "energy_above_hull_meV_per_atom": 3, "magnetic_order": "ferrimagnetic"}, "notes_on_the_results": {"notes": ["The optical frequencies at Γ are without the shift of the longitudinal modes, which takes none above the highest.", "The zone's boundary is listed only where a wave doubles the cell. The softest mode there has 51% of its kinetic energy on In, 20% on Sb, 16% on Ni and 12% on O. In moves furthest.", "The remaining notes are on the crystal's structure and ground state.", "Its opposed Ni moments are equal, as in an antiferromagnet, and it counts as ferrimagnetic only because no symmetry relates their sites."]}, "run_times": {"this_property": ["r²SCAN+U single point (10 atoms, 6×6×6 k-mesh, spin-polarised): 29 s on 4 vCPUs (AMD EPYC).", "r²SCAN+U single point, 92 runs (spin-polarised): from 15 s (10 atoms, 6×6×6 k-mesh) to 61 s (20 atoms, 108 k-points) on 16 vCPUs (AMD EPYC), summing to 48 min.", "PBEsol+U single point, 2 runs (10 atoms, spin-polarised): 9 s (98 k-points) and 18 s (7×7×7 k-mesh) on 4 vCPUs (AMD EPYC).", "PBEsol+U relaxation (10 atoms, 98 k-points, spin-polarised, 5 steps): 15 s on 4 vCPUs (AMD EPYC).", "PBEsol+U single point with band energies (10 atoms, 7×7×7 k-mesh, bands at 92 k-points, spin-polarised): 9 s on 16 vCPUs (AMD EPYC).", "PBEsol+U single point with band energies (10 atoms, 7×7×7 k-mesh, bands at 25 k-points, spin-polarised): 21 s on 4 vCPUs (AMD EPYC).", "PBEsol+U DFPT permittivity and Born charges with their ground state (10 atoms, 5×5×5 k-mesh, 6×6×6 k-mesh for the field's response in a reduced basis, 800-point k-mesh for the sum of the electric susceptibility, spin-polarised): 2.5 min on 16 vCPUs (AMD EPYC).", "phonopy, phonon spectrum and thermal properties from given force constants (10 atoms): 5 s on 4 vCPUs (Intel Xeon).", "phonopy, phonon density of states from given force constants (10 atoms): 3 s on 4 vCPUs (Intel Xeon).", "phonopy, phonon dispersion from given force constants (10 atoms): 1 s on 4 vCPUs (Intel Xeon).", "Together these used 14 vCPU-hours."]}}